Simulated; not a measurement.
{"property": "hyperfine couplings of a paramagnetic defect, as ESR and ENDOR would see them", "host": "4H-SiC", "formula": "SiC", "defect": "Pd on a site of Si", "symbol": "Pd_Si", "charge": -1, "spin_S": "3/2", "lies_on": "the hexagonal site of Si", "method": "Every coupling is calculated by DFT, and not measured, in the plane-wave PAW program VASP 6.6.1 (a patched build), with the tensors as in Szász, Hornos, Marsman and Gali (Phys. Rev. B 88, 075202). Each is under its method's name: the screened hybrid HSE06; DD-PBE0, an unscreened hybrid with a share of 1/ε∞ = 0.151 of exact exchange (with ε∞ from r²SCAN in our DFT code); the meta-GGA r²SCAN; or the GGA PBEsol. With less exact exchange a trapped carrier tends to spread further. The cell has 160 sites, on r²SCAN's lattice from our DFT code, with the Γ point alone, a cutoff of 400 eV and the PAW files C, Pd_sv_GW and Si_GW. The starting structure and the spin came from an earlier search over sites, shapes and spins, in r²SCAN and HSE06 in our DFT code. HSE06 relaxed it at that spin, aiming at forces under 0.05 eV/Å. Each method was then made self-consistent at that one structure and spin, from HSE06's orbitals. To show the one k-point's error, which is probably smaller in the hybrids, PBEsol was also run on a 2×2×2 Monkhorst–Pack mesh. The contact term includes VASP's perturbative term for the core's polarisation at C and Pd, which VASP finds with a GGA's potential in every method. It leaves out the frozen core's polarisation at Si. No quadrupole coupling is given for Pd, as the field gradient there depends too much on the PAW file or on spin–orbit coupling. No zero-field splitting is given, since this method can't give one for spins on heavier atoms or on separate anions. The calculation is scalar-relativistic, with no spin–orbit coupling, and so has no g shift and no orbital term. It has no vibrations either. Nuclear spins, moments and abundances are from EasySpin's table, after Stone (IAEA INDC(NDS)-0658 and 0650).", "lab_check": "For transition-metal guests' own nuclei, the method missed its check against 28 measured couplings: HSE06's median error in a coupling's size was 39%, with 8 within 30%. DD-PBE0's was 39%, r²SCAN's 51% and PBEsol's 48%. Even the 16 d³ and d⁵ ions of V to Fe, which have little orbital moment, were all too small in size in HSE06, by 30 to 57%. The 5 d⁷ and d⁸ ions of Co, Ni and Cu, whose orbital term is left out, were all too large, by 15 to 216%. For nuclei other than transition-metal guests' own, the method passed its check against 73 measured couplings of 45 centres: HSE06's median error in a coupling's size was 7%, with 65 within 30%. DD-PBE0's was 7%, r²SCAN's 10% and PBEsol's 19%. HSE06's median error in 16 measured quadrupole couplings' sizes was 8%, and 58 of 71 centres had the point group of their source's model. Signs weren't checked, and many of the measured values were read from abstracts or from others' tables. Another 8 measured centres have no finished calculation.", "known_error": "In tests in HSE06 on a few centres, the largest coupling of the atom with the most spin changed by up to 7% in a cell twice as large (5 centres, in SiC, AlN, Si₃N₄ and HfO₂), by up to 3% with a higher cutoff and finer grids (9 centres), and by under 1% when relaxed further (10). In the first two of those tests, weaker couplings changed by up to 11% and 6%. All of those were at the Γ point. For five more centres in smaller cells of InGaZnO₄, In₂O₃ and ZnO, three of them at a mean-value point, the higher cutoff and finer grids changed none by over 4%. In narrower gaps the spin reaches further, and the errors are larger: for Se⁺ in Si, in PBEsol, 512 sites on a mesh changed the nearest Si's coupling by about 20%, and a weaker one by over a factor of two. Each PAW file was tested on a few small radicals or free ions, against all-electron X2C in PySCF in the same functional, with the coupling's operator by our own code. Each isotope below has VASP's error in a for the worst test with s-like spin, and for the worst with pure p or d spin, whose a comes from polarisation alone, where there was such a test. Those errors are percentages of the all-electron HSE06 value, and a positive one lies on the side away from zero. With p or d spin, much of r²SCAN's and PBEsol's difference from HSE06 in a is this error in the core's treatment, so b and the atoms' spins compare the functionals more fairly. The field gradients weren't tested in that way. Quadrupole couplings of B, Zn, Ga, Ge and In may be somewhat off. Searching 47 defects again, with three times the random moves, found a state that was over 0.1 eV lower at 5 of their 154 stable charges (3%), all in oxides.", "definitions": "Couplings are for H = S·A·I, with the state's whole spin S, and include the sign of the isotope's magnetic moment. The isotropic part a is the contact term. The axial part b is half of the dipolar principal value of largest size, so an axial tensor has a + 2b along its axis and a − b across it. At g = 2, 28.0 MHz splits a line by 1 mT. Vzz is the electric field gradient's principal value of largest size, and η is |Vxx − Vyy|/|Vzz|. In the methods other than HSE06, b and Vzz are from the principal values whose axes lie nearest to HSE06's. An atom's spin is the net spin, in electrons, of all the space that is nearer to it than to any other atom, so a vacancy's is shared among its neighbours. The parts by angular momentum are those within its PAW sphere, which misses much of a diffuse orbital and can take in some of a neighbour's. Places are in Å from the defect's middle. They and the axes are in the Cartesian frame of the primitive cell below. A small v is a vacancy.", "notes": ["Another state, with Sz = 1/2, was relaxed too, and in HSE06 lies 0.15 eV above this one. That one has opposed spins, and so is a mixture of spin states, whose own energies usually lie further apart.", "Spin lies in the d shell of Pd. Except in high-spin d⁵ and octahedral d³, the missing orbital term can change its couplings by up to a factor of three, or even their sign."], "structure_in_HSE06": {"in_words": "One Pd lies on a 4-fold site of Si, with 4 C at 2.08 to 2.09 Å.", "atoms_as_element_x_y_z_spin": ["Pd 0.00 0.00 0.00 1.02", "C 0.00 1.96 -0.69 0.32", "C -1.70 -0.98 -0.69 0.32", "C 1.70 -0.98 -0.69 0.32", "C 0.00 0.00 2.09 0.29"]}, "spin_on_all_atoms_by_element": {"HSE06": {"C": 1.66, "Pd": 1.02, "Si": 0.32}, "DD-PBE0": {"C": 1.67, "Pd": 0.98, "Si": 0.35}, "r²SCAN": {"C": 1.71, "Pd": 0.97, "Si": 0.32}, "PBEsol": {"C": 1.69, "Pd": 0.88, "Si": 0.42}, "PBEsol on the mesh": {"C": 1.67, "Pd": 0.9, "Si": 0.43}}, "isotopes": {"¹⁰⁵Pd": {"I": "5/2", "γ/2π_MHz/T": -1.959, "Q_barn": 0.66, "natural_abundance_percent": 22.33, "tests_on_radicals": {"with pure d spin": {"all_electron_a_in_HSE06_MHz": 134, "VASP's_error_percent": {"HSE06": 2, "r²SCAN": 11, "PBEsol": 0}}}}, "¹³C": {"I": "1/2", "γ/2π_MHz/T": 10.708, "natural_abundance_percent": 1.07, "tests_on_radicals": {"with s-like spin": {"all_electron_a_in_HSE06_MHz": 288, "VASP's_error_percent": {"HSE06": 1, "r²SCAN": 9, "PBEsol": 5}}, "with pure p spin": {"all_electron_a_in_HSE06_MHz": 83.2, "VASP's_error_percent": {"HSE06": 5, "r²SCAN": 40, "PBEsol": 19}}, "VASP's_error_in_b_in_HSE06_percent": 3}}, "²⁹Si": {"I": "1/2", "γ/2π_MHz/T": -8.465, "natural_abundance_percent": 4.6832, "tests_on_radicals": {"with s-like spin": {"all_electron_a_in_HSE06_MHz": -416, "VASP's_error_percent": {"HSE06": 1, "r²SCAN": -5, "PBEsol": 2}}, "with pure p spin": {"all_electron_a_in_HSE06_MHz": -145, "VASP's_error_percent": {"HSE06": 3, "r²SCAN": -15, "PBEsol": 8}}, "VASP's_error_in_b_in_HSE06_percent": -1}}}, "about_the_shells": "No symmetry was imposed on the runs. The approximate point group has those of the crystal's operations that keep the nearby atoms within 0.07 Å (0.2 Å in a flexible network, if its bonds match), and the main spins and their couplings within 15%, in HSE06 or on a mesh if one was run. Spins and tensors are averaged over it, since the supercell and its k-point often have less symmetry than the defect. Where they split like nuclei by more than that, the group found is too low. A shell is the nuclei of one element that lie about as far from the defect's middle and whose principal values match within about 5% of the largest, by symmetry or by chance. Its values are their mean, and its place, neighbours and axis are those of one of them. Only the defect's own atoms, those with the most spin and the most strongly coupled are given, and none that lies nearly as close to the defect's image in the next cell. The values are for one frozen structure, whose spin can be gathered on fewer atoms than ESR finds. A real centre that hops or tunnels between like distortions shows their average, and one on another of the host's sites may differ.", "approximate_point_group": "C3v", "shells": [{"nucleus": "¹⁰⁵Pd", "count": 1, "role": "the defect's own and the one with the most spin in HSE06", "place_Å": "0.00 0.00 0.00", "neighbours": "4 C at 2.08 to 2.09 Å", "spin_on_each_atom": {"HSE06": 1.016, "DD-PBE0": 0.976, "r²SCAN": 0.966, "PBEsol": 0.884, "PBEsol on the mesh": 0.895}, "spin_in_its_sphere_in_HSE06": {"s": -0.003, "p": 0.101, "d": 0.723, "f": 0.001}, "isotropic_a_MHz": {"HSE06": 38.5, "DD-PBE0": 31.9, "r²SCAN": 36.5, "PBEsol": 15.2, "PBEsol on the mesh": 15.5}, "core's_part_of_a_in_HSE06_MHz": 9.97, "axial_b_MHz": {"HSE06": 0.5, "DD-PBE0": 0.47, "r²SCAN": 0.48, "PBEsol": 0.42, "PBEsol on the mesh": 0.54}, "principal_values_in_HSE06_MHz": [39.5, 38.1, 38.1], "axis_of_b_in_HSE06": "0.00 0.00 1.00"}, {"nucleus": "¹³C", "count": 1, "place_Å": "0.00 0.00 2.09", "from_the_nearest_atom_with_the_most_spin_Å": 2.09, "neighbours": "3 Si at 1.83 to 1.84 Å and 1 Pd at 2.09 Å", "spin_on_each_atom": {"HSE06": 0.294, "DD-PBE0": 0.289, "r²SCAN": 0.294, "PBEsol": 0.274, "PBEsol on the mesh": 0.282}, "spin_in_its_sphere_in_HSE06": {"s": 0.012, "p": 0.142}, "isotropic_a_MHz": {"HSE06": 17.7, "DD-PBE0": 15.6, "r²SCAN": 21.8, "PBEsol": 12.7, "PBEsol on the mesh": 12.9}, "core's_part_of_a_in_HSE06_MHz": -9.79, "axial_b_MHz": {"HSE06": 7.86, "DD-PBE0": 7.68, "r²SCAN": 8.09, "PBEsol": 6.93, "PBEsol on the mesh": 7.14}, "principal_values_in_HSE06_MHz": [33.4, 9.8, 9.8], "axis_of_b_in_HSE06": "0.00 0.00 1.00"}, {"nucleus": "¹³C", "count": 3, "place_Å": "0.00 1.96 -0.69", "from_the_nearest_atom_with_the_most_spin_Å": 2.08, "neighbours": "3 Si at 1.84 Å and 1 Pd at 2.08 Å", "spin_on_each_atom": {"HSE06": 0.32, "DD-PBE0": 0.315, "r²SCAN": 0.32, "PBEsol": 0.302, "PBEsol on the mesh": 0.297}, "spin_in_its_sphere_in_HSE06": {"s": 0.011, "p": 0.162}, "isotropic_a_MHz": {"HSE06": 14.2, "DD-PBE0": 12.0, "r²SCAN": 18.7, "PBEsol": 8.8, "PBEsol on the mesh": 9.74}, "core's_part_of_a_in_HSE06_MHz": -11.4, "axial_b_MHz": {"HSE06": 8.46, "DD-PBE0": 8.28, "r²SCAN": 8.68, "PBEsol": 7.54, "PBEsol on the mesh": 7.42}, "principal_values_in_HSE06_MHz": [31.2, 5.9, 5.67], "axis_of_b_in_HSE06": "0.00 0.95 -0.31"}, {"nucleus": "¹³C", "count": 6, "place_Å": "-4.65 -0.89 -0.62", "from_the_nearest_atom_with_the_most_spin_Å": 4.77, "neighbours": "4 Si at 1.87 to 1.89 Å", "spin_on_each_atom": {"HSE06": 0.028, "DD-PBE0": 0.029, "r²SCAN": 0.031, "PBEsol": 0.033, "PBEsol on the mesh": 0.03}, "spin_in_its_sphere_in_HSE06": {"s": 0.003, "p": 0.016}, "isotropic_a_MHz": {"HSE06": 5.02, "DD-PBE0": 5.09, "r²SCAN": 6.08, "PBEsol": 5.39, "PBEsol on the mesh": 6.72}, "core's_part_of_a_in_HSE06_MHz": -1.04, "axial_b_MHz": {"HSE06": 1.12, "DD-PBE0": 1.16, "r²SCAN": 1.21, "PBEsol": 1.24, "PBEsol on the mesh": 1.06}, "principal_values_in_HSE06_MHz": [7.27, 3.93, 3.87], "axis_of_b_in_HSE06": "0.96 0.21 0.15"}, {"nucleus": "¹³C", "count": 3, "place_Å": "3.09 -1.79 -3.16", "from_the_nearest_atom_with_the_most_spin_Å": 4.77, "neighbours": "4 Si at 1.88 to 1.89 Å", "spin_on_each_atom": {"HSE06": 0.025, "DD-PBE0": 0.026, "r²SCAN": 0.027, "PBEsol": 0.029, "PBEsol on the mesh": 0.029}, "spin_in_its_sphere_in_HSE06": {"s": 0.003, "p": 0.013}, "isotropic_a_MHz": {"HSE06": 5.35, "DD-PBE0": 5.35, "r²SCAN": 6.06, "PBEsol": 5.36, "PBEsol on the mesh": 5.16}, "core's_part_of_a_in_HSE06_MHz": -0.8, "axial_b_MHz": {"HSE06": 0.94, "DD-PBE0": 0.97, "r²SCAN": 1.0, "PBEsol": 1.03, "PBEsol on the mesh": 1.02}, "principal_values_in_HSE06_MHz": [7.22, 4.45, 4.37], "axis_of_b_in_HSE06": "0.68 -0.40 -0.61"}, {"nucleus": "¹³C", "count": 3, "place_Å": "0.00 1.79 4.44", "from_the_nearest_atom_with_the_most_spin_Å": 4.79, "neighbours": "4 Si at 1.87 to 1.90 Å", "spin_on_each_atom": {"HSE06": 0.017, "DD-PBE0": 0.018, "r²SCAN": 0.019, "PBEsol": 0.02, "PBEsol on the mesh": 0.021}, "spin_in_its_sphere_in_HSE06": {"s": 0.002, "p": 0.009}, "isotropic_a_MHz": {"HSE06": 3.93, "DD-PBE0": 3.92, "r²SCAN": 4.43, "PBEsol": 3.94, "PBEsol on the mesh": 3.72}, "core's_part_of_a_in_HSE06_MHz": -0.51, "axial_b_MHz": {"HSE06": 0.67, "DD-PBE0": 0.69, "r²SCAN": 0.72, "PBEsol": 0.72, "PBEsol on the mesh": 0.76}, "principal_values_in_HSE06_MHz": [5.27, 3.27, 3.25], "axis_of_b_in_HSE06": "0.00 0.33 0.94"}, {"nucleus": "²⁹Si", "count": 3, "place_Å": "-3.08 -1.78 5.06", "from_the_nearest_atom_with_the_most_spin_Å": 6.18, "neighbours": "4 C at 1.87 to 1.89 Å", "spin_on_each_atom": {"HSE06": 0.004, "DD-PBE0": 0.004, "r²SCAN": 0.004, "PBEsol": 0.005, "PBEsol on the mesh": 0.005}, "spin_in_its_sphere_in_HSE06": {"p": 0.002}, "isotropic_a_MHz": {"HSE06": -2.22, "DD-PBE0": -2.34, "r²SCAN": -2.52, "PBEsol": -2.54, "PBEsol on the mesh": -1.74}, "axial_b_MHz": {"HSE06": -0.19, "DD-PBE0": -0.2, "r²SCAN": -0.22, "PBEsol": -0.21, "PBEsol on the mesh": -0.25}, "principal_values_in_HSE06_MHz": [-2.6, -2.03, -2.02], "axis_of_b_in_HSE06": "0.84 0.49 -0.22"}, {"nucleus": "²⁹Si", "count": 6, "place_Å": "-3.09 -0.01 0.01", "from_the_nearest_atom_with_the_most_spin_Å": 3.09, "neighbours": "4 C at 1.83 to 1.90 Å", "spin_on_each_atom": {"HSE06": 0.023, "DD-PBE0": 0.025, "r²SCAN": 0.022, "PBEsol": 0.029, "PBEsol on the mesh": 0.03}, "spin_in_its_sphere_in_HSE06": {"p": -0.002, "d": 0.011}, "isotropic_a_MHz": {"HSE06": 1.27, "DD-PBE0": 0.51, "r²SCAN": 0.87, "PBEsol": -1.24, "PBEsol on the mesh": -2.19}, "axial_b_MHz": {"HSE06": -0.23, "DD-PBE0": -0.25, "r²SCAN": -0.22, "PBEsol": -0.27, "PBEsol on the mesh": -0.27}, "principal_values_in_HSE06_MHz": [1.61, 1.39, 0.81], "axis_of_b_in_HSE06": "0.70 -0.61 -0.37"}], "agreement_between_methods": {"about": "Each is against HSE06. The overlap is 1 − Σ|s − s′|/Σ(|s| + |s′|) over all atoms, and is 1 where their spins are the same. The counts and the mean are over the shells above that have a principal value of 5 MHz or more in HSE06, and the mean is of the changes' sizes, in the principal value whose axis lies nearest to that of HSE06's largest.", "DD-PBE0": {"overlap_of_the_atoms'_spins": 0.98, "shells_with_the_same_sign_of_a": "6 of 6", "same_strongest_shell": true, "mean_change_in_the_largest_principal_value_percent": 6}, "r²SCAN": {"overlap_of_the_atoms'_spins": 0.98, "shells_with_the_same_sign_of_a": "6 of 6", "same_strongest_shell": false, "mean_change_in_the_largest_principal_value_percent": 13}, "PBEsol": {"overlap_of_the_atoms'_spins": 0.93, "shells_with_the_same_sign_of_a": "6 of 6", "same_strongest_shell": false, "mean_change_in_the_largest_principal_value_percent": 19}}, "host_crystal": {"space_group": "P6_3mc", "primitive_cell_Å": ["3.0779 0.0000 0.0000", "-1.5390 2.6655 0.0000", "0.0000 0.0000 10.0772"], "supercell_matrix": [[0, 4, 0], [2, -1, -1], [-5, -2, 0]], "nearest_image_Å": 12.3}, "run_times": ["a rough start in PBEsol or PBEsol+U, an HSE06 relaxation, and the couplings in HSE06 and then in the three other methods, and in PBEsol on a mesh, in VASP (160 atoms): 3,430 s on 16 vCPUs (Intel Xeon).", "a rough start in PBEsol or PBEsol+U and an HSE06 relaxation of the other state, in VASP (160 atoms): 7,972 s on 16 vCPUs (AMD EPYC)."]}